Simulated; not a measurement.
{"fragment": "Co", "formula": "Co", "covered_by": "AlCl*, 4 in the cell, or 4.4 a nm²", "face": "CoAl(110)", "about": "Part of a network of reactions for the thermal atomic layer deposition of CoAl on itself. The slab was cut from the crystal at rev-vdW-DF2's lattice (a = 2.839 Å), and is 6.2 Å thick, with its lowest 50% of atoms held and Al and Co outermost. It's the face that NiAl and RhAl have lowest in rev-vdW-DF2, and its surface energy is 5% above that of CoAl's own lowest, (210), at the middle of the film's range of chemical potentials. In rev-vdW-DF2's tests of this slab with Cl, CO and an adatom, a finer k-mesh than the energies' moved an energy of adsorption by up to 0.02 eV (0.8%), a wider cell (where the site was the same) by 0.006 eV (0.3%), and more held layers by 0.04 eV (1.9%), where the percentages are of those energies' mean size. The clean slab has no moment in rev-vdW-DF2, but r²SCAN+rVV10 has a magnetic state that is 41 meV an atom lower, which isn't used.", "method": "Plane-wave PAW DFT in our DFT code. rev-vdW-DF2 made the structures and vibrations, from starts that learned potentials proposed, and r²SCAN+rVV10, optB88-vdW and RPBE are single points on those structures. optB88-vdW is close kin to rev-vdW-DF2, so their agreement shows little. RPBE has no dispersion, so it binds large fragments too weakly, to the slab and to each other. A star marks what is adsorbed. Energies are electronic, with no zero-point energy unless they say so. PET-MAD ran with D3 dispersion. The slab is Al32Co32, with its lowest 32 atoms held, in a cell of 0.91 nm² by 22.5 Å, with a dipole correction. Its k-mesh is 2×2 shifted for structures and 3×3 shifted for energies, which are extrapolated from a Gaussian smearing of 0.2 eV. Each energy had a search for lower electronic states. rev-vdW-DF2's also tested for a magnet, and the other methods have spin only where it found one. In a bond or a structure the slab's atoms are marked (s) and the layer's (l), and z is from the slab's highest atom under the layer alone. Atoms count as bonded within 1.22 times the sum of their covalent radii plus 0.1 Å, and hollows of different stacking aren't told apart. Wavenumbers are with the slab held still, so by the reduced mass the stretch of a bond to one of its atoms is too low, by up to about half where that atom is much the lighter. The layer is held still too, so the stretch of a heavy atom's bond to one of its light atoms can be several times too low. The layer's copies are spectators, and whatever the equation names is added to them. Every structure has that same count, which stay whole on the slab but are arranged anew, and its energy is taken against the layer alone, as its own search arranged it, which needn't be the lowest way. What is added can squeeze the spectators into the rest of a small cell, which can cost more than on a wide face at this coverage. Only a metal atom that is added, bare or in a complex, may bond to spectators, and not if one of its ligands is their like. Any other bond to one counts as another species, and so as another step. Whether such a layer would form, or last at a process's temperature, isn't tested here.", "the_layer_alone_in_rev-vdW-DF2": {"copies_by_their_bonds": {"Al to 2 Al and 2 Co": 4}}, "known_errors": ["Against 9 binding energies of H, O and small molecules on Ru, Rh and Ir, derived from measurements, the mean absolute error was 0.33 eV (29% of the mean size) in rev-vdW-DF2, 0.49 (43%) in r²SCAN+rVV10, 0.33 (29%) in optB88-vdW and 0.29 (25%) in RPBE. In rev-vdW-DF2, all of them were too strong. RPBE's error is mostly that of NH₃ and two alkanes, which it binds too weakly or not at all. In rev-vdW-DF2, 7 differences between them of over 0.2 eV (0.61 on average) were 25% off, and 100% had the right sign. So rev-vdW-DF2 missed our pass mark (0.2 eV and 25%, with differences under 50% off and 85% right in sign). Trends between faces are barely tested. No measured case had a halogen, a precursor or a large ligand, or was on Mo or a compound.", "That check is of clean faces. Among spectators only two values were checked, water's binding among O on Ru and CO's barrier to burning among O on Rh (with 0.44 of a layer, against the measured 0.5), and the mean absolute error was 0.18 eV (20% of the mean size) in rev-vdW-DF2, 0.33 (37%) in r²SCAN+rVV10, 0.18 (21%) in optB88-vdW and 0.27 (30%) in RPBE. These are too few for a pass.", "A lower arrangement may exist. A fragment that is no step's reactant has seldom had such a start.", "Of 161 random states and tops on covered faces, a search twice as long from another seed found one lower by over 0.1 eV for 29 (18%), by 1.12 eV at most, and only a higher one for 25. It found one for 1 of the 2 that had none.", "In 14 random cases with no spin in the narrower cells, VASP's r²SCAN+rVV10 gave the saddles' heights over their two ends within 0.008 eV of this program's on average (1.0% of their mean size), and 0.04 eV at worst."], "search": "The learned potential PET-MAD relaxed 72 starts, and then 32 changes to the lowest. Another learned potential relaxed the lowest again. DFT relaxed 5 of the proposed structures.", "reaction": "Co(solid) → Co*", "its_energy_eV": {"covered": {"rev-vdW-DF2": 0.5, "r²SCAN+rVV10": 0.86, "optB88-vdW": 0.5, "RPBE": 0.67, "range": "0.36 eV, 57% of their mean size (0.36 eV without RPBE)", "signs": "agree"}, "clean": {"rev-vdW-DF2": 0.96, "optB88-vdW": 0.91, "RPBE": 0.7}}, "rise_from_the_clean_face_eV": {"rev-vdW-DF2": -0.46, "optB88-vdW": -0.42, "RPBE": -0.02, "range": "0.44 eV, 147% of their mean size (0.04 eV without RPBE)", "signs": "too near zero to tell"}, "in_rev-vdW-DF2": {"bonded": "Co to 2 Al and 1 Co; Co to a spectator's Al (×3); Co to a spectator's Cl", "bonded_on_the_clean_face": "Co to 2 Al and 2 Co", "bonds_to_the_slab_Å": {"Co1–Al(s)": [2.35, 2.39], "Co1–Co(s)": [2.63]}, "bader_charge_e": -1.5, "work_function_eV": {"the_layer_alone": 5.86, "with_it": 5.5}, "moment_of_the_cell_μB": 0.47, "wavenumbers_cm-1": "192 200 237", "to_the_nearest_spectators_Å": ["Co1–Al(l) 2.38", "Co1–Al(l) 2.39", "Co1–Al(l) 2.47", "Co1–Cl(l) 2.27"], "structure_Å": "Co1 0.00 0.00 1.68; Al(s) -0.95 -1.12 -0.20; Al(s) 0.68 1.31 -0.14; Co(s) 1.52 -1.10 -0.17; Al(l) 0.49 -2.32 1.78; Al(l) 2.39 0.07 1.75; Al(l) -2.47 0.04 1.70; Cl(l) -1.27 0.23 3.55"}, "notes": ["The solid metal has r²SCAN+rVV10's own change with spin, which is larger than rev-vdW-DF2's. So no energy against it is given in that method where the surface takes rev-vdW-DF2's."], "doubts": ["Some of these results are doubtful; see the notes after them."], "notes_on_the_results": {"doubts": ["Co* has a moment, but r²SCAN+rVV10 would make the whole slab a magnet. So that method ran without spin, and its energy includes rev-vdW-DF2's change with spin, of -0.00 eV.", "Co* on the clean face has a moment, but r²SCAN+rVV10 would make the whole slab a magnet. So that method ran without spin, and its energy includes rev-vdW-DF2's change with spin, of -0.68 eV.", "Co* on the clean face has a moment in RPBE that differs from rev-vdW-DF2's by over 2 μB, so that energy may include the slab's own magnetism.", "Co* on the clean face had the program's warning on its electronic state: unconfirmed state."]}, "run_times": ["a search for a fragment's layers with the learned potential PET-MAD (84 atoms): 1,362 s on 16 vCPUs (AMD EPYC).", "anneals by molecular dynamics, and relaxations with a learned potential, and not DFT (72 atoms): 92 s on one shared H100.", "relaxations with a learned potential, and not DFT, 2 runs (72 to 73 atoms): 1 s each on one shared H100.", "rev-vdW-DF2 relaxation of a slab in our DFT code, 9 runs (72 to 73 atoms): 36 to 514 s each on 16 vCPUs (AMD EPYC, Intel Xeon).", "rev-vdW-DF2 single point on a slab in our DFT code, with a search for lower electronic states, 5 runs (72 to 73 atoms): 34 to 745 s each on 16 vCPUs (AMD EPYC, Intel Xeon).", "a search for a fragment's poses with the learned potential PET-MAD (65 atoms): 69 s on 16 vCPUs (AMD EPYC).", "a search for a fragment's poses among spectators with the learned potential PET-MAD (73 atoms): 149 s on 16 vCPUs (AMD EPYC).", "r²SCAN+rVV10 single point on a slab in our DFT code, with a search for lower electronic states, 2 runs (72 to 73 atoms): 90 to 95 s each on 16 vCPUs (AMD EPYC).", "optB88-vdW single point on a slab in our DFT code, with a search for lower electronic states, 2 runs (72 to 73 atoms): 31 to 1,831 s each on 16 vCPUs (AMD EPYC, Intel Xeon).", "RPBE single point on a slab in our DFT code, with a search for lower electronic states, 2 runs (72 to 73 atoms): 37 to 1,205 s each on 16 vCPUs (AMD EPYC, Intel Xeon).", "rev-vdW-DF2 force constants of an adsorbate by finite differences in our DFT code (73 atoms): 422 s on 16 vCPUs (Intel Xeon)."]}